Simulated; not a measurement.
{"formula": "MnO2", "space_group": "Pnma", "property": "refractive index and optical absorption", "method": {"name": "r²SCAN+U by independent particles, moved to HSE06's gap, without excitons, local fields, phonons or spin–orbit coupling", "program": "dft", "known_error": "We have no test on magnets, and in our tests on 54 other crystals with direct gaps over 1.2 eV, it missed the refractive index measured below the gap by 3% on average."}, "notes": ["In a magnet one shift for all transitions is crude, and those within an ion's own shell, which colour many such crystals, are missing.", "The onsets share the error of HSE06's gap. In our tests on 44 magnetic insulators of 3d metals, HSE06 missed the measured gap, mostly an edge of absorption, by 0.7 eV on average, and was usually too wide.", "Coordinates of k are in the reciprocal axes of the conventional cell.", "The remaining notes are on the crystal's structure and ground state.", "In our tests on oxides, the gap in r²SCAN with a U missed measured ones by 0.5 eV on average, and was about as often too wide as too narrow.", "r²SCAN+U can choose the wrong magnetic order, or give one to a crystal that really has none."], "values": {"refractive_index_at_long_wavelengths": 2.58, "electronic_permittivity": 6.64, "refractive_index_at_589_nm": 2.75, "refractive_index_at_589_nm_by_polarisation": {"along a": 2.83, "along b": 2.86, "along c": 2.54}, "birefringence_at_long_wavelengths": 0.293, "birefringence_at_589_nm": 0.323, "abbe_number": 12, "onset_of_direct_absorption_at_1_per_μm_eV": 3.08, "onset_above_band_gap_eV": 0.04, "onset_of_direct_absorption_at_10_per_μm_eV": 3.65, "direct_absorption_at_589_nm_per_μm": 0, "efficiency_of_an_ideal_solar_cell_0.5_μm_thick_by_direct_absorption_percent": 3.6}, "measured": ["Measured on MnO2 (pyrolusite, P42/mnm): refractive index 2.4 (at 589 nm).", "Measured on MnO2 (phase not stated): refractive index 2.4.", "Measured on MnO2 (phase not stated): refractive index 2.25 (at 589 nm)."], "structure": {"cell": {"a": 9.24, "b": 2.863, "c": 4.52}, "sites": [["Mn", "4c", 0.1347, 0.25, 0.0285], ["O", "4c", 0.28, 0.25, 0.3211], ["O", "4c", 0.4655, 0.25, 0.7145]], "relaxed_in": "r²SCAN+U (U = 1.7 eV on Mn)", "starting_structure": "a measured one from the Crystallography Open Database"}, "ground_state": {"method": "r²SCAN+U", "program": "dft", "energy_above_hull_meV_per_atom": 0, "magnetic_order": "antiferromagnetic"}, "notes_on_the_results": {"notes": ["Every transition is moved up by 1.20 eV, which makes the least direct gap 3.04 eV, as in HSE06. That is also its band gap.", "The transition across r²SCAN+U's least direct gap, at the zone-boundary point k = (0, 0, 0.5), is weak: its Kane energy 2|p|²/m is 0.17 eV, as a mean over polarisations (0.15 along a, 0.00 along b and 0.36 along c). The first transition at that point whose mean Kane energy is 1 eV or more lies 1.26 eV higher.", "Some polarisation reaches 1 per μm at 3.05 eV, and at 3.53 eV all of them do, a spread of 0.48 eV. By axis, it is first reached at 3.07 eV along a, 3.53 eV along b and 3.05 eV along c.", "Up to 10 eV, the mean ε₂, smoothed, has a peak of 12 at 4.5 eV.", "Sunlight (AM1.5G) offers 1.6 mA/cm² above the band gap of 3.04 eV, of which a film 500 nm thick on a mirror, with no reflection at its front, absorbs 1.4. With only the radiative loss of a perfect absorber with that gap, a film's efficiency would be 3.6%."]}, "run_times": {"this_property": ["HSE06 single point with band energies (12 atoms, 64 k-points, bands at 1 k-point, spin-polarised): 23 s on 16 vCPUs (AMD EPYC).", "r²SCAN+U single point with independent-particle optics, 2 runs (12 atoms, 324 k-points, spin-polarised): 18 s (1 k-point for the optics, 37 empty bands) and 3.0 min (50 empty bands) on 16 vCPUs (AMD EPYC).", "Together these used 58 vCPU-minutes."]}}